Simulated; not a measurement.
{"formula": "Ni2W(CN)8", "space_group": "I4/mcm", "property": "refractive index and optical absorption", "method": {"name": "r²SCAN by independent particles, moved to HSE06's gap, without excitons, local fields, phonons or spin–orbit coupling", "program": "dft"}, "notes": ["The onsets share the error of HSE06's gap. In our tests on eight compounds of Cr, Fe, Co or Ni without moments, HSE06's gap was always wider than the measured one, by 0.5 to 2.3 eV, about as much as it lay above plain r²SCAN's.", "The remaining notes are on the crystal's structure and ground state.", "The gap in r²SCAN is typically 20 to 30% too narrow, by our tests."], "caution": "Some of these results are doubtful; see the notes after them.", "structure": {"cell": {"a": 10.865, "c": 12.64}, "sites": [["Ni", "8h", 0.1852, 0.6852, 0], ["W", "4a", 0, 0, 0.25], ["C", "32m", 0.0658, 0.1492, 0.3452], ["N", "32m", 0.1061, 0.2252, 0.3992]], "relaxed_in": "r²SCAN", "starting_structure": "a measured one from the Crystallography Open Database"}, "values": {"refractive_index_at_long_wavelengths": 1.77, "electronic_permittivity": 3.14, "refractive_index_at_589_nm": 1.84, "refractive_index_at_589_nm_by_polarisation": {"across c": 1.83, "along c": 1.85}, "birefringence_at_long_wavelengths": 0.019, "birefringence_at_589_nm": 0.015, "abbe_number": null, "onset_of_direct_absorption_at_1_per_μm_eV": 2.73, "onset_above_band_gap_eV": 0.2, "onset_of_direct_absorption_at_10_per_μm_eV": 4.14, "direct_absorption_at_589_nm_per_μm": 0, "efficiency_of_an_ideal_solar_cell_0.5_μm_thick_by_direct_absorption_percent": 6.5}, "ground_state": {"method": "r²SCAN", "program": "dft", "energy_above_hull_meV_per_atom": 420, "magnetic_order": "none"}, "notes_on_the_results": {"notes": ["The shift to HSE06's gap, of 1.35 eV, is probably set by d or f levels. It would then be false for the other transitions, and this spectrum far from the real one.", "Every transition is moved up by 1.35 eV, which makes the least direct gap 2.53 eV, as in HSE06. That is also its band gap.", "The transition across r²SCAN's least direct gap, at Γ, is forbidden or nearly so: its Kane energy 2|p|²/m is under 0.01 eV. The first transition at that point whose mean Kane energy is 1 eV or more lies 2.03 eV higher.", "Some polarisation reaches 1 per μm at 2.68 eV, and at 2.81 eV all of them do, a spread of 0.13 eV. By axis, it is first reached at 2.68 eV across c and 2.81 eV along c.", "Up to 10 eV, the mean ε₂, smoothed, has 6 peaks, of which the lowest in energy and the most prominent are 0.64 at 3.0 eV, 1.7 at 5.0 eV, 5.9 at 5.8 eV and 4.3 at 8.7 eV.", "The mean index rises by 0.0784 from 656 to 486 nm, for an Abbe number of 10.7, which doesn't count, since the crystal absorbs at or near those wavelengths.", "Sunlight (AM1.5G) offers 5.8 mA/cm² above the band gap of 2.53 eV, of which a film 500 nm thick on a mirror, with no reflection at its front, absorbs 3.2. With only the radiative loss of a perfect absorber with that gap, a film's efficiency would be 6.5%. That is as uncertain as the absorption near the edge.", "The shift exceeds the gap that it corrects, so the strength of the absorption near the edge is uncertain. If p, d or f levels of W form a band edge, spin–orbit coupling mixes them, which can brighten a weak or forbidden transition, though not one that parity forbids, and can shrink the spread between polarisations."], "on_the_method": {"known_error": "In our test on pyrite, in which so large a shift was set by d levels, this method put the edge of absorption over 1 eV too high."}}, "run_times": {"this_property": ["HSE06 single point (38 atoms, 3×3×3 k-mesh): 25 s on 32 vCPUs (AMD EPYC).", "r²SCAN single point with independent-particle optics, 2 runs (38 atoms, 3×3×3 k-mesh): 35 s (1 k-point for the optics, 83 empty bands) and 8.8 min (174 empty bands) on 4 vCPUs (AMD EPYC).", "Together these used 51 vCPU-minutes."]}}